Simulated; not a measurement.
{"formula": "FeCr2S4", "space_group": "Fd-3m", "property": "relaxed structure and ground state", "method": {"name": "optB88-vdW", "program": "VASP 6.6.1", "in_general": "The crystal is relaxed with density functional theory in VASP, a plane-wave PAW code, using optB88-vdW, a nonlocal van der Waals functional, with spin. DFT starts from a learned potential's guess (PET-MAD or PET-OMat) where that lies near the starting structure, and from the starting structure too where the guess goes far. A few collinear magnetic orders are tried wherever a moment survives, and the relaxation keeps the starting symmetry unless such an order lowers it. All this is at 0 K, for perfectly ordered crystals, without zero-point energy, spin–orbit coupling or a Hubbard U. VASP gives the energies, forces and stresses, and our own optimiser moves the atoms and the cell, with the stress corrected for the finite cutoff.", "caveats": ["This functional's exchange is a GGA's, which makes a magnetic insulator's gap far too narrow, or closes it. In our test rev-vdW-DF2 gave NiCl₂ 1.0 eV, where HSE06 gave 4.2.", "The ground state's runs didn't search the filling of the open d or f shell, so a state of lower energy, perhaps with a gap, may have been missed."]}, "notes": ["This functional's exchange is a GGA's, which makes a magnetic insulator's gap far too narrow, or closes it. In our test rev-vdW-DF2 gave NiCl₂ 1.0 eV, where HSE06 gave 4.2."], "values": {"volume_Å3_per_atom": 17.3, "density_g_per_cm3": 3.95, "formation_energy_eV_per_atom": -0.727, "band_gap_eV": 0.0, "magnetic_order": "ferrimagnetic", "net_spin_moment_μB_per_formula_unit": 2.0, "largest_atomic_spin_moment_μB": 2.91}, "structure": {"origin_choice": 2, "cell": {"a": 9.896}, "sites": [["Fe", "8a", 0.125, 0.125, 0.125], ["Cr", "16d", 0.5, 0.5, 0.5], ["S", "32e", 0.2577, 0.2577, 0.2577]], "relaxed_in": "optB88-vdW", "starting_structure": "a measured one from the Crystallography Open Database", "before_relaxation": {"space_group": "Fd-3m", "origin_choice": 2, "cell": {"a": 9.998}, "sites": [["Fe", "8a", 0.125, 0.125, 0.125], ["Cr", "16d", 0.5, 0.5, 0.5], ["S", "32e", 0.258, 0.258, 0.258]]}}, "measured": ["Measured at an unlisted temperature: a = 9.998 Å (Riedel et al., Journal of Solid State Chemistry, 1981; COD 9012149). The relaxed volume is 3.0% smaller. In the measured cell, the relaxed fractional coordinates put every atom within 0.01 Å of its measured place."], "notes_on_the_results": {"notes": ["Relaxed FeCr₂S₄: space group Fd-3m, 14 atoms in the primitive cell, 17.30 Å³ per atom, 3.95 g/cm³", "Neighbours: Fe has 4 S at 2.27 Å [FeS₄ tetrahedron]. Cr has 6 S at 2.40 Å [CrS₆ octahedron, angles 86 to 94°]. S has 1 Fe at 2.27 Å and 3 Cr at 2.40 Å. The shortest Cr–Cr distance is 3.50 Å.", "Formation energy: −0.727 eV per atom, from ferromagnetic bcc Fe (space group Im-3m), antiferromagnetic bcc Cr (space group Im-3m) and orthorhombic S₈ (space group Fddd).", "Magnetism: ferrimagnetic, with a net moment of 2.00 μB per formula unit (μ₀M = 0.193 T). Spins are parallel out to 3.50 Å, and opposed in all of the Cr–Fe pairs at 4.10 Å and in none of the Fe–Fe pairs at 4.28 Å. The moments within atomic spheres, whose radii are about 0.4 of each atom's shortest bond and so grow with it, are Fe −2.91, Cr 2.55, S −0.10 μB.", "This is the lowest state found from 18 collinear starts. On the structure relaxed from parallel spins, rougher runs with fewer k-points give the states these energies in meV per Fe or Cr atom, by the share of pairs that are opposed: this order (none of Cr–Cr at 3.53 Å and all of Cr–Fe at 4.14 Å), −138; half of Cr–Cr at 3.53 Å and 3/4 of Cr–Fe at 4.14 Å, −102; none of Cr–Cr at 3.53 Å and half of Cr–Fe at 4.14 Å, −89; parallel, 0. With each relaxed and with the full k-points, this state lies 147 meV per Fe or Cr atom below parallel spins. The list leaves out further states, from −82 up.", "Band gap (optB88-vdW): none, so it is a metal. The density of states at the Fermi level, averaged over about 0.1 eV, is 0.52 per eV per atom. Its spin polarisation is 98%, in favour of the majority spin. It is on the verge of being a half-metal, and isn't counted as one: the minority spin has a gap of 0.23 eV, with the Fermi level within 0.05 eV of its lower edge."]}, "run_times": {"this_calculation": ["VASP, optB88-vdW single point, 22 runs (14 atoms): from 67 s (5×5×5 k-mesh, light settings) to 5.7 min (4×4×4 k-mesh, spin-polarised, light settings) on 16 vCPUs, summing to 66 min.", "VASP, optB88-vdW single point (28 atoms, 64 k-points, spin-polarised, light settings): 11 min on 32 vCPUs (Intel Xeon).", "The learned potential PET-OMat, finite-difference Hessian to precondition DFT's relaxation, 2 runs (14 atoms): 8 to 10 s each on 4 vCPUs (AMD EPYC).", "VASP, optB88-vdW relaxation, 2 runs (14 atoms, 5×5×5 k-mesh, spin-polarised, 3 steps): 6.5 to 6.7 min each on 16 vCPUs.", "VASP, optB88-vdW single point with band energies (14 atoms, 6×6×6 k-mesh, bands at 36 k-points, spin-polarised): 8.8 min on 16 vCPUs (AMD EPYC).", "Together these used 29 vCPU-hours."]}}